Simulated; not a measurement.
{"formula": "Y3VO6", "space_group": "Cmc2_1", "property": "band gap and magnetic moments under pressure", "method": {"name": "r²SCAN+U (U = 1 eV on V), from cells of slightly less and more volume with the shape and atoms relaxed, at 0 K", "program": "dft", "known_error": "In our tests of r²SCAN on nine mostly stiff crystals without moments, the gap's dE/d ln V was on average 1.0 eV from the measured one and its dE/dP 7 meV per GPa, though a soft crystal's error per GPa can be many times that, and those tests say nothing of a magnet's slopes."}, "notes": ["The remaining notes are on the crystal's structure and ground state.", "In our tests on oxides, the gap in r²SCAN with a U missed measured ones by 0.5 eV on average, and was about as often too wide as too narrow.", "r²SCAN+U can choose the wrong magnetic order, or give one to a crystal that really has none."], "caution": "Some of these results are doubtful; see the notes after them.", "structure": {"cell": {"a": 8.929, "b": 10.786, "c": 5.478}, "sites": [["Y", "4a", 0, 0.1038, 0], ["Y", "8b", 0.2032, 0.3857, 0.0537], ["V", "4a", 0, 0.3463, 0.5611], ["O", "4a", 0, 0.2763, 0.2444], ["O", "4a", 0, 0.4901, 0.8802], ["O", "8b", 0.149, 0.2539, 0.7442], ["O", "8b", 0.1588, 0.0138, 0.2773]], "relaxed_in": "r²SCAN+U (U = 1 eV on V)", "starting_structure": "a calculated one from the Alexandria database"}, "values": {"gap_slope_with_pressure_meV_per_GPa": -6.5, "gap_slope_with_log_volume_eV": 0.84, "least_direct_gap_slope_with_log_volume_eV": 0.46, "log_moment_slope_with_log_volume": 0.18, "hydrostatic_bulk_modulus_GPa": 129}, "ground_state": {"method": "r²SCAN+U", "program": "dft", "energy_above_hull_meV_per_atom": 82, "band_gap_eV": 1.77, "magnetic_order": "antiferromagnetic"}, "notes_on_the_results": {"notes": ["With 2% less and more volume (steps of 0.02 in ln V), and the shape and atoms relaxed, in the same magnetic order, the pressure changes by +2.85 and −2.32 GPa, which is a bulk modulus of 129 GPa. Each 1% of volume changes a by 0.31%, b by 0.31% and c by 0.37%.", "The r²SCAN+U gap changes by −14 meV when squeezed and by +19 meV when stretched, so dE/d ln V is 0.84 eV and dE/dP is −6.5 meV per GPa.", "The least direct gap changes by −6 meV when squeezed and by +12 meV when stretched, so its dE/d ln V is 0.46 eV and its dE/dP is −3.6 meV per GPa. The two sides differ, so that slope is rough.", "The integral of the spin density's size, which is 0.21 μB per atom, changes by −0.36% when squeezed and by +0.35% when stretched, so d ln m/d ln V is 0.18.", "A slope of under 1 eV in the volume is within the method's error, so even its sign is unsure.", "The remaining notes are on the crystal's structure and ground state.", "Another structure of this formula, one from Alexandria in space group R-3, lies 60 meV per atom below the crystal."]}, "run_times": {"this_property": ["r²SCAN+U relaxation in a fixed cell, 8 runs (40 atoms, 90 k-points, spin-polarised): from 2.2 min to 3.8 min (both of those: 5 steps) on 16 vCPUs, summing to 22 min.", "r²SCAN+U single point with band energies, 3 runs (40 atoms, 90 k-points, spin-polarised): from 54 s (bands at 15 k-points) to 1.7 min (bands at 53 k-points) on 16 vCPUs (AMD EPYC), summing to 3.9 min.", "Together these used 7.0 vCPU-hours."]}}